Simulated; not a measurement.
{"fragment": "NHNH", "formula": "H2N2", "face": "Mo(321)", "about": "Part of a network of reactions for the thermal atomic layer deposition of Mo on itself. The slab was cut from the crystal at rev-vdW-DF2's lattice (a = 3.149 Å), and is 8.2 Å thick, with its lowest 45% of atoms held. It has narrow (110) terraces, between close-packed steps. In rev-vdW-DF2's tests of this slab with Cl, CO and an adatom, a finer k-mesh than the energies' moved an energy of adsorption by up to 0.02 eV (0.9%), a wider cell (where the site was the same) by 0.010 eV (0.5%), and more held layers by 0.007 eV (0.4%), where the percentages are of those energies' mean size.", "method": "Plane-wave PAW DFT. rev-vdW-DF2 made the structures and vibrations, from starts that learned potentials proposed, and r²SCAN+rVV10, optB88-vdW and RPBE are single points on those structures. optB88-vdW is close kin to rev-vdW-DF2, so their agreement shows little, and RPBE has no dispersion, so it binds large fragments too weakly. A star marks what is adsorbed. Each fragment is alone in its cell on a clean face, where a film that grows is crowded and rough. Energies are electronic, with no zero-point energy unless they say so. The slab is Mo66, with its lowest 30 atoms held, in a cell of 1.11 nm² by 25 Å, with a dipole correction. Its k-mesh is 2×2 shifted for structures and 3×3 for energies, which are extrapolated from a Gaussian smearing of 0.2 eV. Each energy had a search for lower electronic states. rev-vdW-DF2's also tested for a magnet, and the other methods have spin only where it found one. Free molecules and solids were relaxed in rev-vdW-DF2 too, in cells and meshes of their own, and each method has one cutoff for them and the slab. Atoms count as bonded within 1.22 times the sum of their covalent radii plus 0.1 Å, and hollows of different stacking aren't told apart. Wavenumbers are with the slab held still, so by the reduced mass the stretch of a bond to one of its atoms is too low, by up to about half where that atom is much the lighter.", "search": "The learned potential PET-MAD relaxed 40 starts, which were made by docking it at random sites. It then tried 16 changes to the lowest. Another learned potential relaxed 96 more starts. DFT relaxed 5 of the proposed structures.", "known_errors": ["Against 9 binding energies of H, O and small molecules on Ru, Rh and Ir, derived from measurements, the mean absolute error was 0.33 eV (29% of the mean size) in rev-vdW-DF2, 0.49 (43%) in r²SCAN+rVV10, 0.33 (29%) in optB88-vdW and 0.29 (25%) in RPBE. In rev-vdW-DF2, all of them were too strong. RPBE's error is mostly that of NH₃ and two alkanes, which it binds too weakly or not at all. In rev-vdW-DF2, 7 differences between them of over 0.2 eV (0.61 on average) were 25% off, and 100% had the right sign. So rev-vdW-DF2 missed our pass mark (0.2 eV and 25%, with differences under 50% off and 85% right in sign). Trends between faces are barely tested. No measured case had a halogen, a precursor or a large ligand, or was on Mo or a compound.", "A random 75 early fragments were searched again, about three times as hard and from another seed. In rev-vdW-DF2 that found a state over 0.1 eV lower (3% of a mean formation energy) in 6 of them, by at most 0.8 eV. The larger ones among them had had about 50 to 65 starts on PET-MAD, where later ones have 112."], "adsorption_energy_eV": {"reaction": "NHNH(g) → NHNH*", "rev-vdW-DF2": -3.59, "r²SCAN+rVV10": -3.88, "optB88-vdW": -3.54, "RPBE": -2.68, "range": "1.20 eV, 35% of their mean size (0.34 eV without RPBE)", "signs": "agree"}, "formation_energy_eV": {"reaction": "2 NH3(g) → NHNH* + 2 H2(g)", "rev-vdW-DF2": -0.34, "r²SCAN+rVV10": -0.3, "optB88-vdW": -0.37, "RPBE": 0.58, "range": "0.95 eV, 239% of their mean size (0.07 eV without RPBE)", "signs": "differ, but only by RPBE's"}, "desorption": {"about": "Whole, by detailed balance with an ideal gas, assuming that every collision sticks with no barrier, on 15 sites a nm². It may react sooner. The adsorbate's atoms vibrate harmonically on a rigid slab, with imaginary modes and those under 50 cm⁻¹ raised to that, which understates the entropy of what is loosely bound.", "°C": [200, 300, 400], "rev-vdW-DF2_zero_point_change_on_adsorbing_eV": 0.05, "free_energy_of_adsorption_at_10_Pa_eV": {"rev-vdW-DF2": [-2.29, -2.03, -1.77], "r²SCAN+rVV10": [-2.58, -2.32, -2.06], "optB88-vdW": [-2.25, -1.99, -1.73], "RPBE": [-1.38, -1.12, -0.86]}, "log10_rate_constant_per_s": {"rev-vdW-DF2": [-20.3, -13.7, -9.2], "r²SCAN+rVV10": [-23.4, -16.3, -11.4], "optB88-vdW": [-19.8, -13.3, -8.8], "RPBE": [-10.6, -5.7, -2.4], "range": [12.8, 10.6, 9.0], "range_without_RPBE": [3.6, 3.0, 2.6]}}, "in_rev-vdW-DF2": {"bonded": "N to 3 Mo; N to 2 Mo", "bonds_to_the_slab_Å": {"N1–Mo(s)": [2.13, 2.25, 2.62], "N3–Mo(s)": [2.13, 2.19]}, "own_bonds_Å": {"N1–H2": 1.03, "N1–N3": 1.48, "N3–H4": 1.03}, "bader_charge_e": -1.0, "bader_charges_e": {"N1": -0.86, "H2": 0.37, "N3": -0.87, "H4": 0.36}, "work_function_eV": {"clean": 4.45, "with_it": 3.98}, "d_band_centre_of_the_bonded_atoms_when_clean_eV": -0.18, "largest_move_of_a_slab_atom_Å": 0.17, "wavenumbers_cm-1": "183 305 363 455 492 515 600 762 1133 1279 3327 3340", "poses_and_their_eV_above_it_on_the_structures_mesh": [["N to 3 Mo; N to 2 Mo", 0.0], ["N to 2 Mo (×2)", 0.12], ["N to 2 Mo (×2)", 0.44], ["N to 3 Mo (×2)", 0.52]], "structure_Å": "N1 0.00 0.00 0.99; H2 -0.40 -0.49 1.80; N3 0.58 1.30 1.40; H4 0.65 1.36 2.43; Mo(s) -1.10 0.58 -0.73; Mo(s) 1.00 -1.21 -0.62; Mo(s) 2.17 1.08 0.01; Mo(s) -0.02 2.94 0.07"}, "run_times": ["a search for a fragment's poses with the learned potential PET-MAD (70 atoms): 118 s on 16 vCPUs (AMD EPYC).", "relaxations with a learned potential, and not DFT (70 atoms): 19 s on one shared H100.", "rev-vdW-DF2 relaxation of a slab, 6 runs (66 to 70 atoms): 29 to 164 s each on 16 vCPUs (AMD EPYC).", "rev-vdW-DF2 single point on a slab, with a search for lower electronic states, 3 runs (66 to 70 atoms): 16 to 436 s each on 16 vCPUs (AMD EPYC).", "r²SCAN+rVV10 single point on a slab, with a search for lower electronic states, 2 runs (66 to 70 atoms): 117 to 219 s each on 16 vCPUs (AMD EPYC).", "optB88-vdW single point on a slab, with a search for lower electronic states, 2 runs (66 to 70 atoms): 36 to 85 s each on 16 vCPUs (AMD EPYC).", "RPBE single point on a slab, with a search for lower electronic states, 2 runs (66 to 70 atoms): 34 to 74 s each on 16 vCPUs (AMD EPYC).", "rev-vdW-DF2 force constants of an adsorbate by finite differences in the DFT code (70 atoms): 573 s on 16 vCPUs (AMD EPYC)."]}